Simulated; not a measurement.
{"formula": "Fe3Ga2", "space_group": "C2/m", "property": "orbital make-up of the electronic states", "method": {"name": "r²SCAN, with Löwdin's projections of the states", "program": "our DFT code", "known_error": "In our tests on 61 crystals, our DFT code and VASP agreed within 0.05 eV on a centre and 1 point on a share nine times in ten, but another choice of orbitals often changes a share by 10 to 60% of itself, and typically moves a centre by 0.1 eV, or by 0.3 for an early metal's d and 0.7 for a metal's p."}, "notes": ["Our DFT code projects the states on free atoms' orbitals, made orthogonal by Löwdin's method, and our own script averages over energy, so counts and shares are approximate.", "A shell's centre is the mean energy of the middle 80% of its filled states, over all its element's atoms, and its marks are the means around their 10% and 90% points. Its count includes its share of the bonds, so a formally empty shell has one too.", "Energies are from the Fermi level, and states are counted down to −12 eV, or −17 for Ga 4s and Ga 4p. A shell may have gaps between its marks, so its centre is a mean and needn't be a level. Weight in a distant band can pull a mark far out, and the centre too.", "Densities of states are of both spins, and are converged to about 5%, except beside narrow peaks and in dips. Those at the Fermi level are averaged over about 0.1 eV, so beside a steep edge they take in its tail.", "The rest of the states lies in shells that aren't named, such as most elements' outer s, or in no orbital, as between the atoms. Most metals' empty p shells aren't projected on, so their neighbours' counts and shares take in part of that weight.", "The remaining notes are on the crystal's structure and ground state.", "r²SCAN puts the magnetic metals Cr, Fe and Co too low in energy beside many of their compounds, so one that has been made can seem unstable, most of all where that element is among its competing phases.", "r²SCAN can give a metal moments that are too large, or that the real one lacks, and can choose the wrong order."], "structure": {"cell": {"a": 7.305, "b": 4.042, "c": 5.012, "beta": 121.11}, "sites": [["Fe", "2a", 0, 0, 0], ["Fe", "4i", 0.1906, 0, 0.5734], ["Ga", "4i", 0.4008, 0, 0.1982]], "relaxed_in": "r²SCAN", "starting_structure": "a calculated one from the Alexandria database"}, "values": {"filled_shells": {"Fe 3d": {"electrons_per_atom": 6.8, "centre_eV": -2.66, "lower_mark_eV": -4.6, "upper_mark_eV": -0.9}, "Ga 4s": {"electrons_per_atom": 1.2, "centre_eV": -7.48, "lower_mark_eV": -10.4, "upper_mark_eV": -2.6}, "Ga 4p": {"electrons_per_atom": 2.6, "centre_eV": -4.24, "lower_mark_eV": -8.5, "upper_mark_eV": -1.2}}, "states_at_the_fermi_level_per_eV_per_atom": 0.47, "mean_states_per_eV_per_atom_in_ranges_from_the_fermi_level": {"−1.5 to 0 eV": 0.74, "−0.3 to 0 eV": 0.46, "0 to 0.3 eV": 0.42, "0 to 1.5 eV": 0.57}, "shares_at_the_fermi_level_percent": {"Fe 3d": 75, "Ga 4p": 15, "Ga 4s": 3, "the rest": 6}, "states_at_the_fermi_level_per_eV_per_atom_of_its_element": {"Fe 3d": 0.59, "Ga 4s": 0.034, "Ga 4p": 0.18}}, "ground_state": {"method": "r²SCAN", "program": "our DFT code", "energy_above_hull_meV_per_atom": 46, "magnetic_order": "ferromagnetic"}, "notes_on_the_results": {"notes": ["Within 1.5 eV of the Fermi level the density of states, per eV and atom and averaged over about 0.1 eV, is highest (1.24) at −1.35 eV. Within 1.5 eV of the Fermi level it is lowest (0.40) at +0.20 eV.", "The remaining notes are on the crystal's structure and ground state.", "The crystal's relaxation began in space group R-3m with 5 atoms in the primitive cell, and didn't keep that symmetry.", "The search for the ground state has two passes, and its times and messages cover both. That descent is used where it ends clearly lower. The competing phases had no such descent, so a magnetic one may have a lower state too, which would raise the crystal against it.", "The filling of the orbitals can lower the symmetry, and so split sites and k-points that would be equivalent. The space group, polarity and names of k-points here are those of the structure with any slight distortion averaged out."]}, "run_times": {"this_property": ["Our DFT code, r²SCAN single point with density of states (5 atoms, 11×11×11 k-mesh, 19×19×19 k-mesh for the density of states, spin-polarised): 4.6 min on 4 vCPUs (Intel Xeon)."]}}